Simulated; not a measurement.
{"title": "Next cycle's ligand exchange, on α-cristobalite SiO₂(101) with 4.9 single silanols per nm²: first TaCl₅ binds at O–H and loses Cl as HCl; then H₂O replaces the grafted group's Cl with OH, releasing HCl (four times); and in this step SiMe₃(NMe₂) binds at the grafted group's O–H and loses NMe₂ as HNMe₂", "sort": "next cycle's ligand exchange", "process": "Steps of this sort occur in an inhibitor's adsorption for area-selective deposition. These molecules and this surface are one of many combinations that were calculated for comparison, and need not be a working process.", "equation": "Ta–O–H* + SiMe₃(NMe₂) → Ta–O–SiMe₃* + HNMe₂", "notation": "A star marks what is bound to the surface. The atoms before a grafted atom count the surface's hydrogens that its ligands have taken, and it may be bonded to more. Me is methyl and NMe₂ is dimethylamido.", "surface": "α-cristobalite SiO₂(101) with 4.9 single silanols per nm², carrying the product of O–H* + TaCl₅ → O–TaCl₄* + HCl, and then of O–TaCl₄* + H₂O → O–TaCl₃(OH)* + HCl, and then of O–TaCl₃(OH)* + H₂O → O–TaCl₂(OH)₂* + HCl, and then of O–TaCl₂(OH)₂* + H₂O → O–TaCl(OH)₃* + HCl, and then of O–TaCl(OH)₃* + H₂O → O–Ta(OH)₄* + HCl. Its Ta atom is bonded to one O and one OH of the face's own", "molecules": ["TaCl₅, tantalum pentachloride", "H₂O, water", "SiMe₃(NMe₂), (dimethylamino)trimethylsilane (DMATMS)", "HNMe₂, dimethylamine"], "series": [{"series": "on α-cristobalite SiO₂(101) with 4.9 single silanols per nm²: first TaCl₅ binds at O–H and loses Cl as HCl; then H₂O replaces the grafted group's Cl with OH, releasing HCl (four times); and in this step a precursor of Si binds at the grafted group's O–H and loses NMe₂ as HNMe₂", "what_changes": "the rest of the precursor", "here": "SiMe₃(NMe₂)"}, {"series": "on α-cristobalite SiO₂(101) with 4.9 single silanols per nm², at a grafted M–OH: SiMe₃(NMe₂) binds at O–H and loses NMe₂ as HNMe₂", "what_changes": "the hydroxide or amide that is grafted beneath", "here": "Ta(OH)₄"}], "method": {"slab": "The slab was cut from the bulk crystal, with two sheets of tetrahedra. Its lowest layers are held at the bulk's places, and their cut bonds are capped with H. Its top was annealed with the learned potential PET-MAD-S 1.6, and r²SCAN+rVV10 then chose among several forms. The cell has r²SCAN+rVV10's own lattice constants. For this record DFT relaxed all but the 40 held atoms of the slab's 120 (TaSi₃₂H₁₉O₆₈), in a periodic cell of 12.86 by 12.86 Å at 99° (1.63 nm²) that is 27.5 Å high. Any DFT that went into making the slab beforehand, as for its lattice constants, was done in our DFT code, another plane-wave PAW code.", "dft": "Plane-wave PAW DFT in VASP 6.6.1, with a cutoff of 500 eV, the Γ point alone, Gaussian smearing of 0.01 eV and a dipole correction. Each gas is one molecule in a box, at the same cutoff. The PAW datasets are VASP's C_GW_new, H_GW, N_GW_new, O_GW_new, Si and Ta_sv_GW, whose projectors are applied in real space on slabs. Structures were converged on r²SCAN+rVV10's own forces, to 0.03 eV/Å unless a doubt says otherwise, by our optimiser, in which a learned potential only chooses the next point. Each energy is then a single point from a fresh start, with its total moment held at a whole number. Where a closed shell on a slab had orbitals that polarise easily, or a narrow gap, a start with opposed moments was tried too, and a triplet if that won, if the gap was narrow or, in r²SCAN+rVV10, if one atom had filled and empty levels close together. A molecule with a small gap was tried at other total moments. Other methods began from r²SCAN+rVV10's moments, and on a slab kept an open shell's total. The lowest state is given, and that search can miss a lower one. The values in HSE06-D3(BJ), rev-vdW-DF2 and RPBE are such single points on r²SCAN+rVV10's structures, and not those methods' own minima or saddles. RPBE has no dispersion term, so can put a state that dispersion binds, as it does a large adsorbed molecule, far too high. Short launches in RPBE start each run, seed its spins, and print the charges of r²SCAN+rVV10's orbitals, which they then hold still. Their energies and forces, of which VASP can warn, aren't used.", "search": "Paths were searched with the potential PET-MAD (PET-MAD-S 1.6, learned from r²SCAN without spin), with D3(BJ) added. From 6 choices of reacting atoms it relaxed 223 poses with the bonds half made, tried to climb from 32 of them to saddles, and drove the bonds from 20 other starts, and found 33 paths, repeats included. The choices were of these sorts: at an OH bonded to one Ta, with that group's own hydrogen; at an OH bonded to one Ta, whose proton is passed on by an OH bonded to one Si; at an OH bonded to one Ta, whose proton is passed on by an OH bonded to one Ta; at an OH bonded to one Ta, whose proton is passed on by an OH bonded to one Si and one Ta. A second learned potential made 165 further searches for saddles and relaxed 200 poses of the adsorbed gas. 6 of the lowest paths were then tried in DFT. The record gives one that runs downhill from the gas if there is one, and otherwise the lowest, preferring those without side reactions. Each saddle has a negative curvature in DFT, and was followed down on both sides. A lower path, or another reaction altogether, may exist. Any barrier between the gas and the path's start wasn't searched for in DFT.", "clusters": "A value “on a cluster” is the slab's in HSE06-D3(BJ), plus the named method's less HSE06-D3(BJ)'s on C5H24NO6Si2Ta, which is cut from each structure around the reacting atoms, with H on its 4 cut bonds. A gas is its own cluster. Those runs are PySCF's, all-electron and scalar-relativistic (X2C), with density fitting and no counterpoise correction. The functionals are in x2c-TZVPPall with added diffuse functions, and the VV10 and rVV10 terms are evaluated on densities that were converged without them. Whatever the cluster leaves out, such as most of a molecule's binding by dispersion, stays the hybrid's. As a test of the cut, the change from r²SCAN+rVV10 to HSE06-D3(BJ) in the reaction energy differs by 0.05 eV between cluster and slab, or 4% of that value. In six other cases, ωB97M-V's values on a cluster lay a mean 0.07 eV (6%) from its values on the whole slab in our DFT code, mostly binding more, and 0.19 eV (25%) for one adsorption.", "zero_point_terms": "They are harmonic, from the vibrations of 10 atoms at and around the reacting bonds, with all the others held. Each is for r²SCAN+rVV10's own states, and needn't suit a method whose value is between others. None is given for a value whose free molecule isn't wholly among those atoms. DFT's are from central differences of 0.03 Å, which soften the turning of an X–H, so that a free H₂'s or HF's reads up to about 200i cm⁻¹. "}, "known_errors": ["This sort of step missed our check against measurements. Against 4 measured apparent activation energies, of silanes with silica's OH and of water with Al–CH₃, with zero-point terms added, r²SCAN+rVV10 was off by 0.27 eV on average (31% of their mean size), and too low in 2. On the same structures the error was 0.26 eV (30%) in HSE06-D3(BJ), 0.28 eV (33%) in rev-vdW-DF2, 0.48 eV (56%) in RPBE. Of 5 differences over 0.3 eV between those cases, r²SCAN+rVV10 had the right sign in 3, and was off by 0.45 eV (55%) on average. One reference was measured in supercritical CO₂, and one is our slope through two measured rates. No barrier of a metal precursor, or on a nitride, was checked. As a rough test of energies, one molecule's ligand exchanges in r²SCAN+rVV10 released this share of a whole cycle's measured heat, which includes the film's condensation: 72% for Al₂O₃. These checks, and any counts of repeated searches, are from calculations in our DFT code, another code. On our DFT code's structures for 81 cases, VASP's barriers and energies differed from that code's by a mean 0.016 eV in r²SCAN+rVV10 (1.4% of their mean size), by 0.009 eV or less in HSE06-D3(BJ) and RPBE (under 1%), and by 0.031 eV in rev-vdW-DF2 (3%). In the 38 quickest of 64 cases that were repeated whole, r²SCAN+rVV10's values differed by a median 0.013 eV (1%). But three of those searches ended with another path or site, and had values up to fourfold, or 1.5 eV, apart.", "In 97 random steps of this kind, searched with one potential, a second search with twice the tries found a path more than 0.1 eV lower, or one with no barrier, in 16, where barriers averaged 0.9 eV. Three slower ones hadn't ended, and neither search can find a mechanism that wasn't among its routes.", "In our DFT code, a finer k-mesh moved barriers and reaction energies by under 0.01 eV on average (under 1%), and by 0.17 eV at most.", "Energies are electronic ones, extrapolated to no smearing, with no zero-point, thermal or entropy terms and no spin–orbit coupling. They hold for this slab and coverage, and the slab's size wasn't varied for this case."], "doubts": ["Some of these results are doubtful; see the notes after them."], "reacting_bonds": {"site_and_mechanism": "at an OH bonded to one Ta, with that group's own hydrogen", "bonds_to_form": ["H118–N135", "Si121–O117"], "bonds_to_break": ["O117–H118"], "bonds_free_to_break_or_stay": ["Si121–N135"]}, "outcome": "One saddle was found on the path. The path's largest rise is from the path's end to the products apart.", "values": [{"quantity": "barrier, for a later part of the step", "definition": "The energy of the saddle less that of the path's start.", "eV": {"r²SCAN+rVV10": 0.54, "HSE06-D3(BJ)": 0.63, "rev-vdW-DF2": 0.6, "RPBE": 0.78, "ωB97M-V on a cluster": 0.48}}, {"quantity": "saddle's energy from the gas, for a later part of the step", "definition": "The energy of the saddle less that of the reactants apart. It's negative where the saddle lies below the gas's level.", "eV": {"r²SCAN+rVV10": -0.74, "HSE06-D3(BJ)": -0.69, "rev-vdW-DF2": -0.66, "RPBE": 0.46, "ωB97M-V on a cluster": -0.74}, "agreement": "The slab's 3 methods with dispersion agree on the sign, and span 0.08 eV, or 11% of r²SCAN+rVV10's value. RPBE, without dispersion, has the opposite sign to r²SCAN+rVV10."}, {"quantity": "reverse barrier, for a part of the step", "definition": "The energy of the saddle less that of the path's end.", "eV": {"r²SCAN+rVV10": 1.29, "HSE06-D3(BJ)": 1.37, "rev-vdW-DF2": 1.25, "RPBE": 1.3, "ωB97M-V on a cluster": 1.31}}, {"quantity": "largest rise", "definition": "Each method's own largest rise from one state to a later one, between the reactants and the products, among the states that it calculated. In r²SCAN+rVV10 it's from the path's end to the products apart.", "eV": {"r²SCAN+rVV10": 0.85, "HSE06-D3(BJ)": 0.85, "rev-vdW-DF2": 0.81, "RPBE": 0.78, "ωB97M-V on a cluster": 0.83}, "agreement": "The slab's 3 methods with dispersion span 0.04 eV, or 5% of r²SCAN+rVV10's value."}, {"quantity": "reaction energy", "definition": "The energy of the products apart less that of the reactants apart. It's negative where the step releases energy. The surface after was relaxed from this path's end, and may not be in its lowest form.", "eV": {"r²SCAN+rVV10": -1.18, "HSE06-D3(BJ)": -1.21, "rev-vdW-DF2": -1.09, "RPBE": -0.68, "ωB97M-V on a cluster": -1.22}, "agreement": "The slab's 3 methods with dispersion agree on the sign, and span 0.12 eV, or 10% of r²SCAN+rVV10's value. RPBE, without dispersion, has the same sign as r²SCAN+rVV10."}, {"quantity": "reaction energy before anything leaves", "definition": "The energy of the path's end less that of the reactants apart.", "eV": {"r²SCAN+rVV10": -2.03, "HSE06-D3(BJ)": -2.06, "rev-vdW-DF2": -1.91, "RPBE": -0.84, "ωB97M-V on a cluster": -2.05}, "agreement": "The slab's 3 methods with dispersion agree on the sign, and span 0.15 eV, or 7% of r²SCAN+rVV10's value. RPBE, without dispersion, has the same sign as r²SCAN+rVV10."}, {"quantity": "desorption energy of what leaves", "definition": "The energy of the products apart less that of the path's end. It includes the surface's relaxation afterwards, and no barrier to it was searched for.", "eV": {"r²SCAN+rVV10": 0.85, "HSE06-D3(BJ)": 0.85, "rev-vdW-DF2": 0.81, "RPBE": 0.16, "ωB97M-V on a cluster": 0.83}, "agreement": "The slab's 3 methods with dispersion agree on the sign, and span 0.04 eV, or 5% of r²SCAN+rVV10's value. RPBE, without dispersion, has the same sign as r²SCAN+rVV10."}], "notes": ["Where two minima follow each other on the path, the saddle between them wasn't located. They can differ in conformation or in bonding.", "A separate search over sites and conformers found no product of this equation alone that lies more than 0.05 eV below this path's.", "No rate is given, since the barrier or the vibrations that were calculated don't support one.", "HSE06-D3(BJ)'s exact exchange is on VASP's coarser grid (PRECFOCK = Fast). "], "states": {"about": "All of these are r²SCAN+rVV10's, unless a key names another method. An atom's number is its place in the cell, and a bonded neighbour is any atom within about 1.3 times the sum of the covalent radii, which at a saddle can be a mere contact. Energies count from the surface before the step, with any arriving gas far away. An imaginary wavenumber is from DFT's curvature along a direction that the optimiser's model gave, so its size is roughly a lower limit. Stiff vibrations are the harmonic ones above 1300 cm⁻¹, of the atoms around the reacting bonds alone. A slab's gap and edges are those of the whole thin slab at its k-points, surface states and underside included, so they aren't the material's own. Where a molecule has no bound empty level, its LUMO is a state of its box. The dipole is the whole cell's, and is positive where its positive end is on top. Bader's charges are from VASP's smooth valence density, in basins that critic2 found, and in tests lay up to 0.23 e from those of our DFT code (about 6% of Si's, and 10% of H's). ", "in_order": [{"state": "the surface before the step", "is": "a minimum", "lengths_Å": {"O117–H118": 0.96}, "stiff_vibrations_per_cm": [3841], "bonded_neighbours_Å": {"O117": "H118 0.96, Ta110 1.88", "H118": "O117 0.96"}, "bader_charges_e": {"O117": -1.23, "H118": 0.69}, "gap_eV": {"r²SCAN+rVV10": 5.74, "HSE06-D3(BJ)": 6.96}, "band_edges_from_the_vacuum_eV": {"r²SCAN+rVV10": {"highest_filled": -7.53, "lowest_empty": -1.79}, "HSE06-D3(BJ)": {"highest_filled": -8.42, "lowest_empty": -1.46}}, "dipole_e_Å": 0.16}, {"state": "the arriving gas", "is": "a molecule of SiC₅H₁₅N", "lengths_Å": {"Si121–N135": 1.73}, "bonded_neighbours_Å": {"Si121": "N135 1.73, C122 1.87, C126 1.87, C130 1.88", "N135": "C134 1.45, C136 1.45, Si121 1.73"}, "bader_charges_e": {"Si121": 2.87, "N135": -1.52}, "homo_lumo_gap_eV": {"r²SCAN+rVV10": 4.74, "HSE06-D3(BJ)": 5.12}}, {"state": "the path's start", "is": "a minimum", "energy_eV": -1.28, "lengths_Å": {"H118–N135": 1.08, "Si121–O117": 3.46, "O117–H118": 1.54, "Si121–N135": 1.85}, "stiff_vibrations_per_cm": [1436, 1516, 2452], "bonded_neighbours_Å": {"O117": "Ta110 1.78", "H118": "N135 1.08", "Si121": "N135 1.85, C126 1.85, C130 1.85, C122 1.86", "N135": "H118 1.08, C134 1.48, C136 1.49, Si121 1.85"}, "bader_charges_e": {"O117": -1.09, "H118": 0.57, "Si121": 2.82, "N135": -1.47, "sum over the atoms from the gas": 0.31}, "gap_eV": {"r²SCAN+rVV10": 5.65, "HSE06-D3(BJ)": 6.68}, "dipole_e_Å": 0.68, "other_bonds_since_the_reactants": "O103–Ta110 parted"}, {"state": "intermediate 1", "is": "a minimum", "energy_eV": -1.27, "lengths_Å": {"H118–N135": 1.08, "Si121–O117": 3.41, "O117–H118": 1.52, "Si121–N135": 1.85}, "other_bonds_since_the_reactants": "O103–Ta110 parted"}, {"state": "the saddle", "is": "a saddle", "energy_eV": -0.74, "lengths_Å": {"H118–N135": 1.02, "Si121–O117": 1.85, "O117–H118": 2.08, "Si121–N135": 2.09}, "angles_deg": {"O117–H118–N135": 98, "Si121–N135–H118": 102, "H118–O117–Si121": 79, "N135–Si121–O117": 76}, "stiff_vibrations_per_cm": [1454, 3439], "bonded_neighbours_Å": {"O117": "Ta110 1.81, Si121 1.85", "H118": "N135 1.02", "Si121": "O117 1.85, C122 1.87, C126 1.90, C130 1.92, N135 2.09", "N135": "H118 1.02, C134 1.47, C136 1.48, Si121 2.09"}, "bader_charges_e": {"O117": -1.27, "H118": 0.48, "Si121": 2.87, "N135": -1.29}, "gap_eV": {"r²SCAN+rVV10": 4.47, "HSE06-D3(BJ)": 5.4}, "dipole_e_Å": 0.36}, {"state": "the path's end", "is": "a minimum", "energy_eV": -2.03, "lengths_Å": {"H118–N135": 1.02, "Si121–O117": 1.68, "O117–H118": 3.55, "Si121–N135": 4.69}, "stiff_vibrations_per_cm": [1474, 3434], "bonded_neighbours_Å": {"O117": "Si121 1.68, Ta110 1.86", "H118": "N135 1.02", "Si121": "O117 1.68, C126 1.85, C122 1.86, C130 1.86", "N135": "H118 1.02, C134 1.46, C136 1.47"}, "bader_charges_e": {"O117": -1.36, "H118": 0.46, "Si121": 2.89, "N135": -1.18}, "gap_eV": {"r²SCAN+rVV10": 4.51, "HSE06-D3(BJ)": 5.58}, "dipole_e_Å": 0.46}, {"state": "the surface after the step", "is": "a minimum", "lengths_Å": {"Si121–O117": 1.67}, "bonded_neighbours_Å": {"O117": "Si121 1.67, Ta110 1.86", "Si121": "O117 1.67, C126 1.86, C122 1.86, C130 1.86"}, "bader_charges_e": {"O117": -1.36, "Si121": 2.89}, "gap_eV": {"r²SCAN+rVV10": 5.47, "HSE06-D3(BJ)": 6.48}, "band_edges_from_the_vacuum_eV": {"r²SCAN+rVV10": {"highest_filled": -7.14, "lowest_empty": -1.67}, "HSE06-D3(BJ)": {"highest_filled": -7.81, "lowest_empty": -1.33}}, "dipole_e_Å": 0.17}, {"state": "the leaving gas", "is": "a molecule of C₂H₇N", "lengths_Å": {"H118–N135": 1.01}, "stiff_vibrations_per_cm": [1474, 3487], "bonded_neighbours_Å": {"H118": "N135 1.01", "N135": "H118 1.01, C136 1.45, C134 1.45"}, "bader_charges_e": {"H118": 0.39, "N135": -1.14}, "homo_lumo_gap_eV": {"r²SCAN+rVV10": 5.13, "HSE06-D3(BJ)": 5.61}}]}, "structures": {"about": "Positions in Å of the reacting groups and the atoms that hold them, with the vacuum along +z. The slab is periodic in its plane, so two bonded atoms may be printed a cell apart. The minima and saddles are r²SCAN+rVV10's.", "the path's start": "Ta110 2.22 11.12 15.61; O117 0.95 10.95 16.84; H118 0.05 9.71 16.74; Si121 -2.16 9.58 17.47; C122 -1.55 10.13 19.14; H123 -0.67 10.76 19.03; H124 -2.33 10.72 19.63; H125 -1.31 9.30 19.80; C126 -2.68 11.01 16.42; H127 -3.45 11.59 16.94; H128 -3.10 10.69 15.46; H129 -1.83 11.67 16.23; C130 -3.40 8.21 17.57; H131 -3.69 7.86 16.57; H132 -4.31 8.58 18.05; H133 -3.04 7.36 18.15; C134 -0.06 7.71 17.29; N135 -0.66 8.90 16.64; C136 -0.82 8.67 15.18; H137 0.06 7.89 18.36; H138 0.92 7.53 16.84; H139 -0.69 6.84 17.13; H140 -1.12 9.60 14.70; H141 -1.59 7.91 15.01; H142 0.14 8.34 14.77", "the saddle": "Ta110 2.52 11.24 15.53; O117 1.14 10.96 16.67; H118 1.00 8.90 16.96; Si121 -0.63 10.79 17.15; C122 -0.33 11.05 18.98; H123 0.08 12.05 19.14; H124 -1.23 10.94 19.58; H125 0.42 10.35 19.37; C126 -0.94 12.37 16.15; H127 -1.95 12.77 16.30; H128 -0.84 12.14 15.08; H129 -0.21 13.15 16.37; C130 -2.44 10.15 17.01; H131 -2.76 10.01 15.98; H132 -3.06 10.96 17.42; H133 -2.69 9.25 17.57; C134 -0.48 7.78 17.79; N135 -0.01 8.82 16.85; C136 -0.25 8.40 15.45; H137 -0.38 8.14 18.81; H138 0.11 6.87 17.66; H139 -1.52 7.55 17.59; H140 0.15 9.16 14.78; H141 -1.32 8.30 15.29; H142 0.25 7.45 15.24", "the path's end": "Ta110 2.56 11.06 15.48; O117 1.12 10.59 16.56; H118 1.64 7.26 15.46; Si121 -0.54 10.42 16.56; C122 -1.05 10.16 18.33; H123 -0.77 11.01 18.95; H124 -2.14 10.03 18.41; H125 -0.58 9.26 18.75; C126 -1.24 11.99 15.85; H127 -2.33 11.95 15.76; H128 -0.83 12.16 14.85; H129 -0.98 12.85 16.46; C130 -0.99 8.95 15.51; H131 -0.56 9.03 14.51; H132 -2.07 8.90 15.39; H133 -0.66 8.00 15.95; C134 1.42 6.27 17.22; N135 1.54 6.29 15.76; C136 2.72 5.56 15.30; H137 0.54 6.84 17.53; H138 2.31 6.68 17.72; H139 1.28 5.23 17.55; H140 2.80 5.64 14.22; H141 2.61 4.50 15.56; H142 3.65 5.94 15.76"}, "notes_on_the_results": {"doubts": ["At the path's start O117–H118 parted already. No saddle was located for that, and one may lie higher.", "One of the potential's lowest adsorbed complexes reacted as DFT relaxed it, by this step or another, so there may be a way with no barrier, or a deeper well before the saddle."]}, "run_times": ["search for the lowest product with the learned potential PET-MAD and D3(BJ), 6 runs (118 to 142 atoms): 311 to 750 s each on 16 vCPUs (AMD EPYC, Intel Xeon).", "first guesses at the step's saddles with the learned potential PET-MAD and D3(BJ), 6 runs (118 to 142 atoms): 310 to 656 s each on 16 vCPUs (AMD EPYC, Intel Xeon).", "relaxations with a learned potential, and not DFT, 7 runs (116 to 142 atoms): 25 to 79 s each on one shared H100.", "checks of the proposed structures with the learned potential PET-MAD and D3(BJ), 7 runs (118 to 142 atoms): 32 to 363 s each on 8 vCPUs (AMD EPYC, Intel Xeon).", "search for the step's paths with the learned potential PET-MAD and D3(BJ) (142 atoms): 6,535 s on 16 vCPUs (Intel Xeon).", "searches for saddles and their ends with a learned potential, and not DFT, 3 runs (142 atoms): 24 to 230 s each on one shared H100.", "relaxations with the learned potential PET-MAD and D3(BJ), 2 runs (132 atoms): 79 to 196 s each on 16 vCPUs (AMD EPYC).", "single points of a molecule or a capped cluster in HSE06-D3(BJ), ωB97M-V, r²SCAN+rVV10, in a triple-zeta basis, in PySCF, 3 runs (10 to 22 atoms): 36 to 180 s each on 8 vCPUs (AMD EPYC, Intel Xeon).", "single points of a molecule or a capped cluster in HSE06-D3(BJ), ωB97M-V, r²SCAN+rVV10, in a triple-zeta basis, in PySCF, 4 runs (29 to 39 atoms): 265 to 910 s each on 16 vCPUs (AMD EPYC)."]}